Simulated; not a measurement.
{"material": "amorphous Mg₁O₀.₆₁N₀.₂₆ on GaN", "family": "amorphous insulators on GaN and silicon carbide", "design": {"channel": "GaN", "host": "Mg", "guest": null, "share": 0.1, "nitrogen": 0.3}, "what": "one periodic stack of amorphous Mg₁O₀.₆₁N₀.₂₆ and GaN(0001), with two interfaces", "formula": "Ga120Mg78H18N142O54", "method": "Quenched from the melt with the learned potential PET-MAD, and partly relaxed in r²SCAN with the channel's inner planes held. The barriers use this stack's line-up, HSE06 edges for the channel, and dielectric-dependent PBE0 edges for the vibrating glass. The channel is two mirrored halves, whose backs are capped with hydrogen and face each other across a gap.", "check_against_measurements": {"summary": "Barriers for holes were compared with 18 photoemission values from three groups, mostly of simple oxides on GaN. A change of insulator within one group's values was 0.63 eV off, against 1.03 eV for predicting no change, but among the metal oxides alone it was hardly better than predicting no change. Barriers for electrons failed the same check (1.6 eV off, no better than no change), and oxynitrides, the interface's own dipole and the other properties are unchecked.", "properties": {"barrier for holes": {"bar": "missed, with an error in a change of 0.63 eV, where 0.5 was allowed and predicting no change gives 1.03", "least_change_taken_as_resolved": "0.65 eV"}}, "failed": {"barrier for electrons": "an error in a change of 1.63 eV, against a bar of 0.50 and 1.60 for predicting no change"}}, "known_limit": "Against 12 measured cases on GaN and SiC, ten of this method's conduction edges were within about 0.8 eV, as often high as low. MgO's was about 3 eV too low, and that of an oxide of Al and Ti 1.5 eV too high. So a change in the barrier for electrons between insulators was no better than predicting none.", "caveats": ["By our own rule, a cell is partly crystallised if its cations' strongest Bragg peak is over half a perfect crystal's. Glassy ones have 0.15 to 0.4 of it, and some lie between.", "The hybrid's gaps of these glasses can miss those of real films by about 2 eV either way. Silica's is 9.9 eV against a measured 8.9 (Afanas'ev and Stesmans, 2000), and MgO's barriers on GaN are 2.3 eV for holes and 0.1 for electrons, against a measured 1.2 and 2.8 (Supardan and colleagues, 2019)."], "why_null": "On GaN, this method put the conduction edge about 3 eV too low for MgO, and 1.5 eV too high for an oxide of Al and Ti, so it gives no barrier for electrons for insulators like those.", "against_photoemission": "This very pair wasn't compared. In the check's MgO on GaN, the insulator's conduction edge over the channel's valence edge is 2.91 eV below one group's measured value, and the barrier for holes is 1.12 eV above one group's measured value. Nitrogen moves the valence edge, and this design may miss by another amount.", "quench_ps": 13.8, "partly_crystallised": false, "strongest_bragg_peak_of_the_cations": 0.299, "barriers_ev": {"electrons": null, "holes": 0.413}, "r2scan_gap_at_one_k_point_ev": 1.62, "largest_force_left_ev_angstrom": 0.135, "structure_from_learned_potential": {"lattice_angstrom": [[9.567, 5.524, 0.0], [-9.567, 5.524, 0.0], [0.0, 0.0, 48.182]], "sites_fractional": [["Ga", 0.9995, 0.496, 0.5834], ["Ga", 0.1699, 0.835, 0.5801], ["Ga", 0.0004, 0.9976, 0.5819], ["Ga", 0.1677, 0.3315, 0.5828], ["Ga", 0.3299, 0.666, 0.5822], ["Ga", 0.3429, 0.17, 0.5816], ["Ga", 0.5, 0.4995, 0.5815], ["Ga", 0.6606, 0.8288, 0.5866], ["Ga", 0.5005, 0.0002, 0.581], ["Ga", 0.6729, 0.3384, 0.5792], ["Ga", 0.8347, 0.6687, 0.5808], ["Ga", 0.8374, 0.1656, 0.5861], ["N", 0.1663, 0.6659, 0.5683], ["N", 0.3365, 0.0028, 0.5679], ["N", 0.1705, 0.1655, 0.57], ["N", 0.3324, 0.4994, 0.5695], ["N", 0.4993, 0.8316, 0.5696], ["N", 0.5029, 0.336, 0.5679], ["N", 0.6653, 0.6679, 0.5693], ["N", 0.8307, 0.9952, 0.5707], ["N", 0.671, 0.1665, 0.5693], ["N", 0.8383, 0.5046, 0.5676], ["N", 0.0023, 0.8347, 0.5682], ["N", 0.0012, 0.3283, 0.5692], ["Ga", 0.1663, 0.6658, 0.5283], ["Ga", 0.334, 0.0006, 0.5278], ["Ga", 0.1671, 0.1666, 0.5288], ["Ga", 0.3329, 0.4999, 0.5286], ["Ga", 0.5005, 0.8327, 0.5289], ["Ga", 0.5002, 0.3338, 0.5278], ["Ga", 0.6665, 0.6678, 0.5288], ["Ga", 0.832, 0.9994, 0.5297], ["Ga", 0.6682, 0.1663, 0.5287], ["Ga", 0.8349, 0.5011, 0.5278], ["Ga", 0.0001, 0.8335, 0.5279], ["Ga", 0.9994, 0.3321, 0.529], ["N", 0.0, 0.5, 0.5151], ["N", 0.1667, 0.8333, 0.5151], ["N", 0.0, 0.0, 0.5151], ["N", 0.1667, 0.3333, 0.5151], ["N", 0.3333, 0.6667, 0.5151], ["N", 0.3333, 0.1667, 0.5151], ["N", 0.5, 0.5, 0.5151], ["N", 0.6667, 0.8333, 0.5151], ["N", 0.5, 0.0, 0.5151], ["N", 0.6667, 0.3333, 0.5151], ["N", 0.8333, 0.6667, 0.5151], ["N", 0.8333, 0.1667, 0.5151], ["Ga", 0.0, 0.5, 0.4745], ["Ga", 0.1667, 0.8333, 0.4745], ["Ga", 0.0, 0.0, 0.4745], ["Ga", 0.1667, 0.3333, 0.4745], ["Ga", 0.3333, 0.6667, 0.4745], ["Ga", 0.3333, 0.1667, 0.4745], ["Ga", 0.5, 0.5, 0.4745], ["Ga", 0.6667, 0.8333, 0.4745], ["Ga", 0.5, 0.0, 0.4745], ["Ga", 0.6667, 0.3333, 0.4745], ["Ga", 0.8333, 0.6667, 0.4745], ["Ga", 0.8333, 0.1667, 0.4745], ["N", 0.1667, 0.6667, 0.4612], ["N", 0.3333, 1.0, 0.4612], ["N", 0.1667, 0.1667, 0.4612], ["N", 0.3333, 0.5, 0.4612], ["N", 0.5, 0.8333, 0.4612], ["N", 0.5, 0.3333, 0.4612], ["N", 0.6667, 0.6667, 0.4612], ["N", 0.8333, 1.0, 0.4612], ["N", 0.6667, 0.1667, 0.4612], ["N", 0.8333, 0.5, 0.4612], ["N", 0.0, 0.8333, 0.4612], ["N", 1.0, 0.3333, 0.4612], ["Ga", 0.1667, 0.6667, 0.4206], ["Ga", 0.3333, 1.0, 0.4206], ["Ga", 0.1667, 0.1667, 0.4206], ["Ga", 0.3333, 0.5, 0.4206], ["Ga", 0.5, 0.8333, 0.4206], ["Ga", 0.5, 0.3333, 0.4206], ["Ga", 0.6667, 0.6667, 0.4206], ["Ga", 0.8333, 1.0, 0.4206], ["Ga", 0.6667, 0.1667, 0.4206], ["Ga", 0.8333, 0.5, 0.4206], ["Ga", 0.0, 0.8333, 0.4206], ["Ga", 1.0, 0.3333, 0.4206], ["N", 0.0, 0.5, 0.4073], ["N", 0.1667, 0.8333, 0.4073], ["N", 0.0, 0.0, 0.4073], ["N", 0.1667, 0.3333, 0.4073], ["N", 0.3333, 0.6667, 0.4073], ["N", 0.3333, 0.1667, 0.4073], ["N", 0.5, 0.5, 0.4073], ["N", 0.6667, 0.8333, 0.4073], ["N", 0.5, 0.0, 0.4073], ["N", 0.6667, 0.3333, 0.4073], ["N", 0.8333, 0.6667, 0.4073], ["N", 0.8333, 0.1667, 0.4073], ["Ga", 0.0, 0.5, 0.3667], ["Ga", 0.1667, 0.8333, 0.3667], ["Ga", 0.0, 0.0, 0.3667], ["Ga", 0.1667, 0.3333, 0.3667], ["Ga", 0.3333, 0.6667, 0.3667], ["Ga", 0.3333, 0.1667, 0.3667], ["Ga", 0.5, 0.5, 0.3667], ["Ga", 0.6667, 0.8333, 0.3667], ["Ga", 0.5, 0.0, 0.3667], ["Ga", 0.6667, 0.3333, 0.3667], ["Ga", 0.8333, 0.6667, 0.3667], ["Ga", 0.8333, 0.1667, 0.3667], ["N", 0.1667, 0.6667, 0.3534], ["N", 0.3333, 1.0, 0.3534], ["N", 0.1667, 0.1667, 0.3534], ["N", 0.3333, 0.5, 0.3534], ["N", 0.5, 0.8333, 0.3534], ["N", 0.5, 0.3333, 0.3534], ["N", 0.6667, 0.6667, 0.3534], ["N", 0.8333, 1.0, 0.3534], ["N", 0.6667, 0.1667, 0.3534], ["N", 0.8333, 0.5, 0.3534], ["N", 0.0, 0.8333, 0.3534], ["N", 1.0, 0.3333, 0.3534], ["H", 0.3333, 1.0, 0.3323], ["H", 0.1667, 0.1667, 0.3323], ["H", 0.3333, 0.5, 0.3323], ["H", 0.5, 0.8333, 0.3323], ["H", 0.6667, 0.6667, 0.3323], ["H", 0.6667, 0.1667, 0.3323], ["H", 0.8333, 0.5, 0.3323], ["H", 0.0, 0.8333, 0.3323], ["H", 1.0, 0.3333, 0.3323], ["Ga", 0.9992, 0.4982, 1.0], ["Ga", 0.1693, 0.8373, 0.9992], ["Ga", 0.0059, 0.0019, 0.9987], ["Ga", 0.1709, 0.3339, 0.0013], ["Ga", 0.3341, 0.6703, 0.0022], ["Ga", 0.3388, 0.1733, 0.9959], ["Ga", 0.5042, 0.5067, 0.9963], ["Ga", 0.6702, 0.8373, 0.002], ["Ga", 0.4982, 0.0007, 0.0], ["Ga", 0.6694, 0.3381, 0.0003], ["Ga", 0.839, 0.6696, 0.0011], ["Ga", 0.8341, 0.1669, 0.0001], ["N", 0.1644, 0.6673, 0.0131], ["N", 0.3346, 0.0038, 0.0126], ["N", 0.1726, 0.169, 0.0134], ["N", 0.3374, 0.5038, 0.0132], ["N", 0.5019, 0.8372, 0.0139], ["N", 0.5035, 0.3397, 0.0122], ["N", 0.6699, 0.669, 0.0132], ["N", 0.8372, 0.0042, 0.0137], ["N", 0.6672, 0.1681, 0.0124], ["N", 0.836, 0.5006, 0.0137], ["N", 0.0044, 0.8352, 0.0138], ["N", 0.0007, 0.333, 0.013], ["Ga", 0.1659, 0.6671, 0.0538], ["Ga", 0.3331, 0.0012, 0.0532], ["Ga", 0.1679, 0.1662, 0.0534], ["Ga", 0.3348, 0.5002, 0.0537], ["Ga", 0.5005, 0.8342, 0.0544], ["Ga", 0.4993, 0.3339, 0.0528], ["Ga", 0.6663, 0.6657, 0.0536], ["Ga", 0.8348, 0.0008, 0.0539], ["Ga", 0.6667, 0.1669, 0.0536], ["Ga", 0.8336, 0.5, 0.0541], ["Ga", 0.0009, 0.834, 0.0539], ["Ga", 0.0002, 0.3332, 0.0538], ["N", 0.0, 0.5, 0.0672], ["N", 0.1667, 0.8333, 0.0672], ["N", 0.0, 0.0, 0.0672], ["N", 0.1667, 0.3333, 0.0672], ["N", 0.3333, 0.6667, 0.0672], ["N", 0.3333, 0.1667, 0.0672], ["N", 0.5, 0.5, 0.0672], ["N", 0.6667, 0.8333, 0.0672], ["N", 0.5, 0.0, 0.0672], ["N", 0.6667, 0.3333, 0.0672], ["N", 0.8333, 0.6667, 0.0672], ["N", 0.8333, 0.1667, 0.0672], ["Ga", 0.0, 0.5, 0.1078], ["Ga", 0.1667, 0.8333, 0.1078], ["Ga", 0.0, 0.0, 0.1078], ["Ga", 0.1667, 0.3333, 0.1078], ["Ga", 0.3333, 0.6667, 0.1078], ["Ga", 0.3333, 0.1667, 0.1078], ["Ga", 0.5, 0.5, 0.1078], ["Ga", 0.6667, 0.8333, 0.1078], ["Ga", 0.5, 0.0, 0.1078], ["Ga", 0.6667, 0.3333, 0.1078], ["Ga", 0.8333, 0.6667, 0.1078], ["Ga", 0.8333, 0.1667, 0.1078], ["N", 0.1667, 0.6667, 0.1211], ["N", 0.3333, 1.0, 0.1211], ["N", 0.1667, 0.1667, 0.1211], ["N", 0.3333, 0.5, 0.1211], ["N", 0.5, 0.8333, 0.1211], ["N", 0.5, 0.3333, 0.1211], ["N", 0.6667, 0.6667, 0.1211], ["N", 0.8333, 1.0, 0.1211], ["N", 0.6667, 0.1667, 0.1211], ["N", 0.8333, 0.5, 0.1211], ["N", 0.0, 0.8333, 0.1211], ["N", 1.0, 0.3333, 0.1211], ["Ga", 0.1667, 0.6667, 0.1617], ["Ga", 0.3333, 1.0, 0.1617], ["Ga", 0.1667, 0.1667, 0.1617], ["Ga", 0.3333, 0.5, 0.1617], ["Ga", 0.5, 0.8333, 0.1617], ["Ga", 0.5, 0.3333, 0.1617], ["Ga", 0.6667, 0.6667, 0.1617], ["Ga", 0.8333, 1.0, 0.1617], ["Ga", 0.6667, 0.1667, 0.1617], ["Ga", 0.8333, 0.5, 0.1617], ["Ga", 0.0, 0.8333, 0.1617], ["Ga", 1.0, 0.3333, 0.1617], ["N", 0.0, 0.5, 0.175], ["N", 0.1667, 0.8333, 0.175], ["N", 0.0, 0.0, 0.175], ["N", 0.1667, 0.3333, 0.175], ["N", 0.3333, 0.6667, 0.175], ["N", 0.3333, 0.1667, 0.175], ["N", 0.5, 0.5, 0.175], ["N", 0.6667, 0.8333, 0.175], ["N", 0.5, 0.0, 0.175], ["N", 0.6667, 0.3333, 0.175], ["N", 0.8333, 0.6667, 0.175], ["N", 0.8333, 0.1667, 0.175], ["Ga", 0.0, 0.5, 0.2156], ["Ga", 0.1667, 0.8333, 0.2156], ["Ga", 0.0, 0.0, 0.2156], ["Ga", 0.1667, 0.3333, 0.2156], ["Ga", 0.3333, 0.6667, 0.2156], ["Ga", 0.3333, 0.1667, 0.2156], ["Ga", 0.5, 0.5, 0.2156], ["Ga", 0.6667, 0.8333, 0.2156], ["Ga", 0.5, 0.0, 0.2156], ["Ga", 0.6667, 0.3333, 0.2156], ["Ga", 0.8333, 0.6667, 0.2156], ["Ga", 0.8333, 0.1667, 0.2156], ["N", 0.1667, 0.6667, 0.2289], ["N", 0.3333, 1.0, 0.2289], ["N", 0.1667, 0.1667, 0.2289], ["N", 0.3333, 0.5, 0.2289], ["N", 0.5, 0.8333, 0.2289], ["N", 0.5, 0.3333, 0.2289], ["N", 0.6667, 0.6667, 0.2289], ["N", 0.8333, 1.0, 0.2289], ["N", 0.6667, 0.1667, 0.2289], ["N", 0.8333, 0.5, 0.2289], ["N", 0.0, 0.8333, 0.2289], ["N", 1.0, 0.3333, 0.2289], ["H", 0.3333, 1.0, 0.2501], ["H", 0.1667, 0.1667, 0.2501], ["H", 0.3333, 0.5, 0.2501], ["H", 0.5, 0.8333, 0.2501], ["H", 0.6667, 0.6667, 0.2501], ["H", 0.6667, 0.1667, 0.2501], ["H", 0.8333, 0.5, 0.2501], ["H", 0.0, 0.8333, 0.2501], ["H", 1.0, 0.3333, 0.2501], ["O", 0.8621, 0.69, 0.7562], ["Mg", 0.1838, 0.5346, 0.8374], ["O", 0.5063, 0.9642, 0.827], ["Mg", 0.5981, 0.0039, 0.8895], ["Mg", 0.5317, 0.799, 0.8196], ["O", 0.4738, 0.3617, 0.7898], ["O", 0.7178, 0.3326, 0.7739], ["Mg", 0.1605, 0.2653, 0.7562], ["Mg", 0.8332, 0.6582, 0.6822], ["O", 0.6796, 0.348, 0.6171], ["N", 0.7538, 0.8781, 0.8127], ["O", 0.628, 0.036, 0.7625], ["O", 0.1245, 0.3549, 0.8596], ["Mg", 0.7284, 0.2061, 0.739], ["Mg", 0.1237, 0.9523, 0.7703], ["Mg", 0.9021, 0.0649, 0.7862], ["Mg", 0.8324, 0.9822, 0.6341], ["Mg", 0.1858, 0.1525, 0.6341], ["N", 0.12, 0.1184, 0.7884], ["Mg", 0.6965, 0.6951, 0.9483], ["N", 0.5106, 0.5261, 0.9565], ["Mg", 0.3241, 0.1471, 0.8886], ["Mg", 0.1954, 0.3648, 0.6959], ["Mg", 0.756, 0.755, 0.7793], ["Mg", 0.1999, 0.3736, 0.8973], ["Mg", 0.5397, 0.5018, 0.8915], ["N", 0.8602, 0.8517, 0.6876], ["Mg", 0.8324, 0.6647, 0.8927], ["O", 0.4923, 0.4907, 0.6204], ["N", 0.3654, 0.5931, 0.8157], ["Mg", 0.9359, 0.2209, 0.8838], ["Mg", 0.0131, 0.3327, 0.6364], ["O", 0.6734, 0.5006, 0.6639], ["N", 0.8672, 0.3545, 0.8859], ["O", 0.6822, 0.3417, 0.961], ["O", 0.8312, 0.9323, 0.7509], ["O", 0.8264, 0.1666, 0.9594], ["Mg", 0.3553, 0.6868, 0.696], ["O", 0.9732, 0.5041, 0.8199], ["Mg", 0.9162, 0.3655, 0.7865], ["O", 0.7383, 0.6024, 0.8077], ["O", 0.1809, 0.8469, 0.6184], ["N", 0.2887, 0.1301, 0.8447], ["Mg", 0.1259, 0.8224, 0.8863], ["O", 0.3299, 0.6801, 0.9636], ["Mg", 0.3321, 0.6979, 0.8899], ["Mg", 0.15, 0.67, 0.6344], ["O", 0.6697, 0.846, 0.9634], ["N", 0.0033, 0.9971, 0.9607], ["Mg", 0.818, 0.2431, 0.6828], ["O", 0.1688, 0.6372, 0.7116], ["Mg", 0.6185, 0.8645, 0.7506], ["Mg", 0.32, 0.8862, 0.8027], ["O", 0.2006, 0.5314, 0.9159], ["O", 0.1761, 0.8337, 0.9597], ["Mg", 0.9783, 0.9996, 0.8986], ["O", 0.9937, 0.4871, 0.9604], ["Mg", 0.3399, 0.6214, 0.7728], ["Mg", 0.0998, 0.9734, 0.8278], ["Mg", 0.6262, 0.1223, 0.7986], ["Mg", 0.0402, 0.5344, 0.8923], ["N", 0.3506, 0.1833, 0.9569], ["O", 0.3632, 0.1804, 0.6209], ["Mg", 0.6984, 0.8781, 0.6939], ["N", 0.5001, 0.1201, 0.8946], ["O", 0.9561, 0.2537, 0.7553], ["N", 0.1319, 0.1752, 0.7149], ["Mg", 0.7855, 0.7421, 0.8375], ["Mg", 0.8026, 0.4996, 0.7431], ["O", 0.2031, 0.021, 0.6658], ["N", 0.1432, 0.8997, 0.7292], ["Mg", 0.0149, 0.8292, 0.6379], ["O", 0.3833, 0.8656, 0.6732], ["O", 0.3378, 0.7977, 0.7662], ["Mg", 0.4702, 0.1083, 0.8482], ["O", 0.1724, 0.342, 0.9625], ["Mg", 0.6606, 0.6468, 0.6367], ["Mg", 0.1565, 0.6559, 0.9464], ["Mg", 0.0059, 0.3242, 0.9449], ["O", 0.9689, 0.7942, 0.8592], ["Mg", 0.0501, 0.4458, 0.7351], ["Mg", 0.9192, 0.1051, 0.7264], ["Mg", 0.7852, 0.0334, 0.8378], ["Mg", 0.4797, 0.8367, 0.6368], ["N", 0.4865, 0.15, 0.7231], ["N", 0.6466, 0.8159, 0.627], ["Mg", 0.1735, 0.8168, 0.6912], ["O", 0.5996, 0.4571, 0.7288], ["O", 0.1559, 0.9884, 0.9071], ["Mg", 0.5007, 0.5669, 0.7307], ["Mg", 0.0552, 0.6962, 0.8371], ["Mg", 0.9401, 0.641, 0.7891], ["Mg", 0.8469, 0.3408, 0.8428], ["Mg", 0.4355, 0.9961, 0.7525], ["Mg", 0.0058, 0.8326, 0.9432], ["O", 0.0085, 0.9949, 0.6216], ["Mg", 0.1539, 0.729, 0.7468], ["Mg", 0.3344, 0.0089, 0.9424], ["O", 0.646, 0.284, 0.8385], ["N", 0.9992, 0.4911, 0.6214], ["Mg", 0.5251, 0.0464, 0.6923], ["O", 0.4947, 0.0042, 0.6198], ["O", 0.833, 0.1948, 0.813], ["Mg", 0.5243, 0.3585, 0.9456], ["N", 0.5157, 0.81, 0.9058], ["N", 0.8023, 0.019, 0.8785], ["Mg", 0.6662, 0.1753, 0.6306], ["N", 0.1088, 0.8241, 0.803], ["O", 0.6703, 0.6559, 0.8701], ["O", 0.3551, 0.3491, 0.8875], ["O", 0.497, 0.9969, 0.9603], ["N", 0.8356, 0.3915, 0.7123], ["Mg", 0.9214, 0.8382, 0.7296], ["Mg", 0.842, 0.5156, 0.6352], ["O", 0.3218, 0.6653, 0.6215], ["O", 0.6261, 0.2072, 0.6682], ["N", 0.1812, 0.6868, 0.8657], ["Mg", 0.2642, 0.3024, 0.8486], ["O", 0.8376, 0.6801, 0.6193], ["Mg", 0.3296, 0.5174, 0.9492], ["Mg", 0.5321, 0.351, 0.6371], ["N", 0.0126, 0.6815, 0.6658], ["Mg", 0.5013, 0.8292, 0.9468], ["Mg", 0.6334, 0.3501, 0.6974], ["N", 0.8361, 0.159, 0.6259], ["Mg", 0.839, 0.5088, 0.9419], ["Mg", 0.3348, 0.0026, 0.6388], ["O", 0.8308, 0.8168, 0.9163], ["Mg", 0.2819, 0.1033, 0.7165], ["O", 0.0253, 0.3518, 0.678], ["Mg", 0.8383, 0.0001, 0.9487], ["Mg", 0.324, 0.182, 0.8022], ["O", 0.2626, 0.4677, 0.7426], ["Mg", 0.6711, 0.3143, 0.8871], ["O", 0.1802, 0.3241, 0.6228], ["O", 0.7409, 0.0701, 0.705], ["Mg", 0.0056, 0.5212, 0.6866], ["O", 0.551, 0.6724, 0.7676], ["Mg", 0.6558, 0.1674, 0.9473], ["Mg", 0.6524, 0.3998, 0.8076], ["Mg", 0.5261, 0.293, 0.7558], ["O", 0.4156, 0.0837, 0.7863], ["O", 0.8455, 0.6653, 0.9627], ["O", 0.3455, 0.5244, 0.677], ["O", 0.0076, 0.5456, 0.7631], ["Mg", 0.1663, 0.1685, 0.9466], ["O", 0.0495, 0.203, 0.9143], ["O", 0.9986, 0.667, 0.9143], ["Mg", 0.506, 0.5426, 0.7998], ["Mg", 0.0551, 0.012, 0.688], ["Mg", 0.6867, 0.8175, 0.8908], ["O", 0.6796, 0.4728, 0.9102], ["O", 0.5354, 0.7568, 0.7152], ["Mg", 0.3374, 0.5068, 0.637]]}, "structure_after_r2scan": {"lattice_angstrom": [[9.567, 5.524, 0.0], [-9.567, 5.524, 0.0], [0.0, 0.0, 48.182]], "sites_fractional": [["Ga", 0.9995, 0.496, 0.5834], ["Ga", 0.1699, 0.835, 0.5801], ["Ga", 0.0004, 0.9976, 0.5819], ["Ga", 0.1677, 0.3315, 0.5828], ["Ga", 0.3299, 0.666, 0.5822], ["Ga", 0.3429, 0.17, 0.5816], ["Ga", 0.5, 0.4995, 0.5815], ["Ga", 0.6606, 0.8288, 0.5866], ["Ga", 0.5005, 0.0002, 0.581], ["Ga", 0.6729, 0.3384, 0.5792], ["Ga", 0.8347, 0.6687, 0.5808], ["Ga", 0.8374, 0.1656, 0.5861], ["N", 0.1663, 0.6659, 0.5683], ["N", 0.3365, 0.0028, 0.5679], ["N", 0.1705, 0.1655, 0.57], ["N", 0.3324, 0.4994, 0.5695], ["N", 0.4993, 0.8316, 0.5696], ["N", 0.5029, 0.336, 0.5679], ["N", 0.6653, 0.6679, 0.5693], ["N", 0.8307, 0.9952, 0.5707], ["N", 0.671, 0.1665, 0.5693], ["N", 0.8383, 0.5046, 0.5676], ["N", 0.0023, 0.8347, 0.5682], ["N", 0.0012, 0.3283, 0.5692], ["Ga", 0.1663, 0.6658, 0.5283], ["Ga", 0.334, 0.0006, 0.5278], ["Ga", 0.1671, 0.1666, 0.5288], ["Ga", 0.3329, 0.4999, 0.5286], ["Ga", 0.5005, 0.8327, 0.5289], ["Ga", 0.5002, 0.3338, 0.5278], ["Ga", 0.6665, 0.6678, 0.5288], ["Ga", 0.832, 0.9994, 0.5297], ["Ga", 0.6682, 0.1663, 0.5287], ["Ga", 0.8349, 0.5011, 0.5278], ["Ga", 0.0001, 0.8335, 0.5279], ["Ga", 0.9994, 0.3321, 0.529], ["N", 0.0, 0.5, 0.5151], ["N", 0.1667, 0.8333, 0.5151], ["N", 0.0, 0.0, 0.5151], ["N", 0.1667, 0.3333, 0.5151], ["N", 0.3333, 0.6667, 0.5151], ["N", 0.3333, 0.1667, 0.5151], ["N", 0.5, 0.5, 0.5151], ["N", 0.6667, 0.8333, 0.5151], ["N", 0.5, 0.0, 0.5151], ["N", 0.6667, 0.3333, 0.5151], ["N", 0.8333, 0.6667, 0.5151], ["N", 0.8333, 0.1667, 0.5151], ["Ga", 0.0, 0.5, 0.4745], ["Ga", 0.1667, 0.8333, 0.4745], ["Ga", 0.0, 0.0, 0.4745], ["Ga", 0.1667, 0.3333, 0.4745], ["Ga", 0.3333, 0.6667, 0.4745], ["Ga", 0.3333, 0.1667, 0.4745], ["Ga", 0.5, 0.5, 0.4745], ["Ga", 0.6667, 0.8333, 0.4745], ["Ga", 0.5, 0.0, 0.4745], ["Ga", 0.6667, 0.3333, 0.4745], ["Ga", 0.8333, 0.6667, 0.4745], ["Ga", 0.8333, 0.1667, 0.4745], ["N", 0.1667, 0.6667, 0.4612], ["N", 0.3333, 1.0, 0.4612], ["N", 0.1667, 0.1667, 0.4612], ["N", 0.3333, 0.5, 0.4612], ["N", 0.5, 0.8333, 0.4612], ["N", 0.5, 0.3333, 0.4612], ["N", 0.6667, 0.6667, 0.4612], ["N", 0.8333, 1.0, 0.4612], ["N", 0.6667, 0.1667, 0.4612], ["N", 0.8333, 0.5, 0.4612], ["N", 0.0, 0.8333, 0.4612], ["N", 1.0, 0.3333, 0.4612], ["Ga", 0.1667, 0.6667, 0.4206], ["Ga", 0.3333, 1.0, 0.4206], ["Ga", 0.1667, 0.1667, 0.4206], ["Ga", 0.3333, 0.5, 0.4206], ["Ga", 0.5, 0.8333, 0.4206], ["Ga", 0.5, 0.3333, 0.4206], ["Ga", 0.6667, 0.6667, 0.4206], ["Ga", 0.8333, 1.0, 0.4206], ["Ga", 0.6667, 0.1667, 0.4206], ["Ga", 0.8333, 0.5, 0.4206], ["Ga", 0.0, 0.8333, 0.4206], ["Ga", 1.0, 0.3333, 0.4206], ["N", 0.0, 0.5, 0.4073], ["N", 0.1667, 0.8333, 0.4073], ["N", 0.0, 0.0, 0.4073], ["N", 0.1667, 0.3333, 0.4073], ["N", 0.3333, 0.6667, 0.4073], ["N", 0.3333, 0.1667, 0.4073], ["N", 0.5, 0.5, 0.4073], ["N", 0.6667, 0.8333, 0.4073], ["N", 0.5, 0.0, 0.4073], ["N", 0.6667, 0.3333, 0.4073], ["N", 0.8333, 0.6667, 0.4073], ["N", 0.8333, 0.1667, 0.4073], ["Ga", 0.0, 0.5, 0.3667], ["Ga", 0.1667, 0.8333, 0.3667], ["Ga", 0.0, 0.0, 0.3667], ["Ga", 0.1667, 0.3333, 0.3667], ["Ga", 0.3333, 0.6667, 0.3667], ["Ga", 0.3333, 0.1667, 0.3667], ["Ga", 0.5, 0.5, 0.3667], ["Ga", 0.6667, 0.8333, 0.3667], ["Ga", 0.5, 0.0, 0.3667], ["Ga", 0.6667, 0.3333, 0.3667], ["Ga", 0.8333, 0.6667, 0.3667], ["Ga", 0.8333, 0.1667, 0.3667], ["N", 0.1667, 0.6667, 0.3534], ["N", 0.3333, 1.0, 0.3534], ["N", 0.1667, 0.1667, 0.3534], ["N", 0.3333, 0.5, 0.3534], ["N", 0.5, 0.8333, 0.3534], ["N", 0.5, 0.3333, 0.3534], ["N", 0.6667, 0.6667, 0.3534], ["N", 0.8333, 1.0, 0.3534], ["N", 0.6667, 0.1667, 0.3534], ["N", 0.8333, 0.5, 0.3534], ["N", 0.0, 0.8333, 0.3534], ["N", 1.0, 0.3333, 0.3534], ["H", 0.3333, 1.0, 0.3323], ["H", 0.1667, 0.1667, 0.3323], ["H", 0.3333, 0.5, 0.3323], ["H", 0.5, 0.8333, 0.3323], ["H", 0.6667, 0.6667, 0.3323], ["H", 0.6667, 0.1667, 0.3323], ["H", 0.8333, 0.5, 0.3323], ["H", 0.0, 0.8333, 0.3323], ["H", 1.0, 0.3333, 0.3323], ["Ga", 0.9992, 0.4982, 1.0], ["Ga", 0.1693, 0.8373, 0.9992], ["Ga", 0.0059, 0.0019, 0.9987], ["Ga", 0.1709, 0.3339, 0.0013], ["Ga", 0.3341, 0.6703, 0.0022], ["Ga", 0.3388, 0.1733, 0.9959], ["Ga", 0.5042, 0.5067, 0.9963], ["Ga", 0.6702, 0.8373, 0.002], ["Ga", 0.4982, 0.0007, 0.0], ["Ga", 0.6694, 0.3381, 0.0003], ["Ga", 0.839, 0.6696, 0.0011], ["Ga", 0.8341, 0.1669, 0.0001], ["N", 0.1644, 0.6673, 0.0131], ["N", 0.3346, 0.0038, 0.0126], ["N", 0.1726, 0.169, 0.0134], ["N", 0.3374, 0.5038, 0.0132], ["N", 0.5019, 0.8372, 0.0139], ["N", 0.5035, 0.3397, 0.0122], ["N", 0.6699, 0.669, 0.0132], ["N", 0.8372, 0.0042, 0.0137], ["N", 0.6672, 0.1681, 0.0124], ["N", 0.836, 0.5006, 0.0137], ["N", 0.0044, 0.8352, 0.0138], ["N", 0.0007, 0.333, 0.013], ["Ga", 0.1659, 0.6671, 0.0538], ["Ga", 0.3331, 0.0012, 0.0532], ["Ga", 0.1679, 0.1662, 0.0534], ["Ga", 0.3348, 0.5002, 0.0537], ["Ga", 0.5005, 0.8342, 0.0544], ["Ga", 0.4993, 0.3339, 0.0528], ["Ga", 0.6663, 0.6657, 0.0536], ["Ga", 0.8348, 0.0008, 0.0539], ["Ga", 0.6667, 0.1669, 0.0536], ["Ga", 0.8336, 0.5, 0.0541], ["Ga", 0.0009, 0.834, 0.0539], ["Ga", 0.0002, 0.3332, 0.0538], ["N", 0.0, 0.5, 0.0672], ["N", 0.1667, 0.8333, 0.0672], ["N", 0.0, 0.0, 0.0672], ["N", 0.1667, 0.3333, 0.0672], ["N", 0.3333, 0.6667, 0.0672], ["N", 0.3333, 0.1667, 0.0672], ["N", 0.5, 0.5, 0.0672], ["N", 0.6667, 0.8333, 0.0672], ["N", 0.5, 0.0, 0.0672], ["N", 0.6667, 0.3333, 0.0672], ["N", 0.8333, 0.6667, 0.0672], ["N", 0.8333, 0.1667, 0.0672], ["Ga", 0.0, 0.5, 0.1078], ["Ga", 0.1667, 0.8333, 0.1078], ["Ga", 0.0, 0.0, 0.1078], ["Ga", 0.1667, 0.3333, 0.1078], ["Ga", 0.3333, 0.6667, 0.1078], ["Ga", 0.3333, 0.1667, 0.1078], ["Ga", 0.5, 0.5, 0.1078], ["Ga", 0.6667, 0.8333, 0.1078], ["Ga", 0.5, 0.0, 0.1078], ["Ga", 0.6667, 0.3333, 0.1078], ["Ga", 0.8333, 0.6667, 0.1078], ["Ga", 0.8333, 0.1667, 0.1078], ["N", 0.1667, 0.6667, 0.1211], ["N", 0.3333, 1.0, 0.1211], ["N", 0.1667, 0.1667, 0.1211], ["N", 0.3333, 0.5, 0.1211], ["N", 0.5, 0.8333, 0.1211], ["N", 0.5, 0.3333, 0.1211], ["N", 0.6667, 0.6667, 0.1211], ["N", 0.8333, 1.0, 0.1211], ["N", 0.6667, 0.1667, 0.1211], ["N", 0.8333, 0.5, 0.1211], ["N", 0.0, 0.8333, 0.1211], ["N", 1.0, 0.3333, 0.1211], ["Ga", 0.1667, 0.6667, 0.1617], ["Ga", 0.3333, 1.0, 0.1617], ["Ga", 0.1667, 0.1667, 0.1617], ["Ga", 0.3333, 0.5, 0.1617], ["Ga", 0.5, 0.8333, 0.1617], ["Ga", 0.5, 0.3333, 0.1617], ["Ga", 0.6667, 0.6667, 0.1617], ["Ga", 0.8333, 1.0, 0.1617], ["Ga", 0.6667, 0.1667, 0.1617], ["Ga", 0.8333, 0.5, 0.1617], ["Ga", 0.0, 0.8333, 0.1617], ["Ga", 1.0, 0.3333, 0.1617], ["N", 0.0, 0.5, 0.175], ["N", 0.1667, 0.8333, 0.175], ["N", 0.0, 0.0, 0.175], ["N", 0.1667, 0.3333, 0.175], ["N", 0.3333, 0.6667, 0.175], ["N", 0.3333, 0.1667, 0.175], ["N", 0.5, 0.5, 0.175], ["N", 0.6667, 0.8333, 0.175], ["N", 0.5, 0.0, 0.175], ["N", 0.6667, 0.3333, 0.175], ["N", 0.8333, 0.6667, 0.175], ["N", 0.8333, 0.1667, 0.175], ["Ga", 0.0, 0.5, 0.2156], ["Ga", 0.1667, 0.8333, 0.2156], ["Ga", 0.0, 0.0, 0.2156], ["Ga", 0.1667, 0.3333, 0.2156], ["Ga", 0.3333, 0.6667, 0.2156], ["Ga", 0.3333, 0.1667, 0.2156], ["Ga", 0.5, 0.5, 0.2156], ["Ga", 0.6667, 0.8333, 0.2156], ["Ga", 0.5, 0.0, 0.2156], ["Ga", 0.6667, 0.3333, 0.2156], ["Ga", 0.8333, 0.6667, 0.2156], ["Ga", 0.8333, 0.1667, 0.2156], ["N", 0.1667, 0.6667, 0.2289], ["N", 0.3333, 1.0, 0.2289], ["N", 0.1667, 0.1667, 0.2289], ["N", 0.3333, 0.5, 0.2289], ["N", 0.5, 0.8333, 0.2289], ["N", 0.5, 0.3333, 0.2289], ["N", 0.6667, 0.6667, 0.2289], ["N", 0.8333, 1.0, 0.2289], ["N", 0.6667, 0.1667, 0.2289], ["N", 0.8333, 0.5, 0.2289], ["N", 0.0, 0.8333, 0.2289], ["N", 1.0, 0.3333, 0.2289], ["H", 0.3333, 1.0, 0.2501], ["H", 0.1667, 0.1667, 0.2501], ["H", 0.3333, 0.5, 0.2501], ["H", 0.5, 0.8333, 0.2501], ["H", 0.6667, 0.6667, 0.2501], ["H", 0.6667, 0.1667, 0.2501], ["H", 0.8333, 0.5, 0.2501], ["H", 0.0, 0.8333, 0.2501], ["H", 1.0, 0.3333, 0.2501], ["O", 0.8621, 0.69, 0.7562], ["Mg", 0.1838, 0.5346, 0.8374], ["O", 0.5063, 0.9642, 0.827], ["Mg", 0.5981, 0.0039, 0.8895], ["Mg", 0.5317, 0.799, 0.8196], ["O", 0.4738, 0.3617, 0.7898], ["O", 0.7178, 0.3326, 0.7739], ["Mg", 0.1605, 0.2653, 0.7562], ["Mg", 0.8332, 0.6582, 0.6822], ["O", 0.6796, 0.348, 0.6171], ["N", 0.7538, 0.8781, 0.8127], ["O", 0.628, 0.036, 0.7625], ["O", 0.1245, 0.3549, 0.8596], ["Mg", 0.7284, 0.2061, 0.739], ["Mg", 0.1237, 0.9523, 0.7703], ["Mg", 0.9021, 0.0649, 0.7862], ["Mg", 0.8324, 0.9822, 0.6341], ["Mg", 0.1858, 0.1525, 0.6341], ["N", 0.12, 0.1184, 0.7884], ["Mg", 0.6965, 0.6951, 0.9483], ["N", 0.5106, 0.5261, 0.9565], ["Mg", 0.3241, 0.1471, 0.8886], ["Mg", 0.1954, 0.3648, 0.6959], ["Mg", 0.756, 0.755, 0.7793], ["Mg", 0.1999, 0.3736, 0.8973], ["Mg", 0.5397, 0.5018, 0.8915], ["N", 0.8602, 0.8517, 0.6876], ["Mg", 0.8324, 0.6647, 0.8927], ["O", 0.4923, 0.4907, 0.6204], ["N", 0.3654, 0.5931, 0.8157], ["Mg", 0.9359, 0.2209, 0.8838], ["Mg", 0.0131, 0.3327, 0.6364], ["O", 0.6734, 0.5006, 0.6639], ["N", 0.8672, 0.3545, 0.8859], ["O", 0.6822, 0.3417, 0.961], ["O", 0.8312, 0.9323, 0.7509], ["O", 0.8264, 0.1666, 0.9594], ["Mg", 0.3553, 0.6868, 0.696], ["O", 0.9732, 0.5041, 0.8199], ["Mg", 0.9162, 0.3655, 0.7865], ["O", 0.7383, 0.6024, 0.8077], ["O", 0.1809, 0.8469, 0.6184], ["N", 0.2887, 0.1301, 0.8447], ["Mg", 0.1259, 0.8224, 0.8863], ["O", 0.3299, 0.6801, 0.9636], ["Mg", 0.3321, 0.6979, 0.8899], ["Mg", 0.15, 0.67, 0.6344], ["O", 0.6697, 0.846, 0.9634], ["N", 0.0033, 0.9971, 0.9607], ["Mg", 0.818, 0.2431, 0.6828], ["O", 0.1688, 0.6372, 0.7116], ["Mg", 0.6185, 0.8645, 0.7506], ["Mg", 0.32, 0.8862, 0.8027], ["O", 0.2006, 0.5314, 0.9159], ["O", 0.1761, 0.8337, 0.9597], ["Mg", 0.9783, 0.9996, 0.8986], ["O", 0.9937, 0.4871, 0.9604], ["Mg", 0.3399, 0.6214, 0.7728], ["Mg", 0.0998, 0.9734, 0.8278], ["Mg", 0.6262, 0.1223, 0.7986], ["Mg", 0.0402, 0.5344, 0.8923], ["N", 0.3506, 0.1833, 0.9569], ["O", 0.3632, 0.1804, 0.6209], ["Mg", 0.6984, 0.8781, 0.6939], ["N", 0.5001, 0.1201, 0.8946], ["O", 0.9561, 0.2537, 0.7553], ["N", 0.1319, 0.1752, 0.7149], ["Mg", 0.7855, 0.7421, 0.8375], ["Mg", 0.8026, 0.4996, 0.7431], ["O", 0.2031, 0.021, 0.6658], ["N", 0.1432, 0.8997, 0.7292], ["Mg", 0.0149, 0.8292, 0.6379], ["O", 0.3833, 0.8656, 0.6732], ["O", 0.3378, 0.7977, 0.7662], ["Mg", 0.4702, 0.1083, 0.8482], ["O", 0.1724, 0.342, 0.9625], ["Mg", 0.6606, 0.6468, 0.6367], ["Mg", 0.1565, 0.6559, 0.9464], ["Mg", 0.0059, 0.3242, 0.9449], ["O", 0.9689, 0.7942, 0.8592], ["Mg", 0.0501, 0.4458, 0.7351], ["Mg", 0.9192, 0.1051, 0.7264], ["Mg", 0.7852, 0.0334, 0.8378], ["Mg", 0.4797, 0.8367, 0.6368], ["N", 0.4865, 0.15, 0.7231], ["N", 0.6466, 0.8159, 0.627], ["Mg", 0.1735, 0.8168, 0.6912], ["O", 0.5996, 0.4571, 0.7288], ["O", 0.1559, 0.9884, 0.9071], ["Mg", 0.5007, 0.5669, 0.7307], ["Mg", 0.0552, 0.6962, 0.8371], ["Mg", 0.9401, 0.641, 0.7891], ["Mg", 0.8469, 0.3408, 0.8428], ["Mg", 0.4355, 0.9961, 0.7525], ["Mg", 0.0058, 0.8326, 0.9432], ["O", 0.0085, 0.9949, 0.6216], ["Mg", 0.1539, 0.729, 0.7468], ["Mg", 0.3344, 0.0089, 0.9424], ["O", 0.646, 0.284, 0.8385], ["N", 0.9992, 0.4911, 0.6214], ["Mg", 0.5251, 0.0464, 0.6923], ["O", 0.4947, 0.0042, 0.6198], ["O", 0.833, 0.1948, 0.813], ["Mg", 0.5243, 0.3585, 0.9456], ["N", 0.5157, 0.81, 0.9058], ["N", 0.8023, 0.019, 0.8785], ["Mg", 0.6662, 0.1753, 0.6306], ["N", 0.1088, 0.8241, 0.803], ["O", 0.6703, 0.6559, 0.8701], ["O", 0.3551, 0.3491, 0.8875], ["O", 0.497, 0.9969, 0.9603], ["N", 0.8356, 0.3915, 0.7123], ["Mg", 0.9214, 0.8382, 0.7296], ["Mg", 0.842, 0.5156, 0.6352], ["O", 0.3218, 0.6653, 0.6215], ["O", 0.6261, 0.2072, 0.6682], ["N", 0.1812, 0.6868, 0.8657], ["Mg", 0.2642, 0.3024, 0.8486], ["O", 0.8376, 0.6801, 0.6193], ["Mg", 0.3296, 0.5174, 0.9492], ["Mg", 0.5321, 0.351, 0.6371], ["N", 0.0126, 0.6815, 0.6658], ["Mg", 0.5013, 0.8292, 0.9468], ["Mg", 0.6334, 0.3501, 0.6974], ["N", 0.8361, 0.159, 0.6259], ["Mg", 0.839, 0.5088, 0.9419], ["Mg", 0.3348, 0.0026, 0.6388], ["O", 0.8308, 0.8168, 0.9163], ["Mg", 0.2819, 0.1033, 0.7165], ["O", 0.0253, 0.3518, 0.678], ["Mg", 0.8383, 0.0001, 0.9487], ["Mg", 0.324, 0.182, 0.8022], ["O", 0.2626, 0.4677, 0.7426], ["Mg", 0.6711, 0.3143, 0.8871], ["O", 0.1802, 0.3241, 0.6228], ["O", 0.7409, 0.0701, 0.705], ["Mg", 0.0056, 0.5212, 0.6866], ["O", 0.551, 0.6724, 0.7676], ["Mg", 0.6558, 0.1674, 0.9473], ["Mg", 0.6524, 0.3998, 0.8076], ["Mg", 0.5261, 0.293, 0.7558], ["O", 0.4156, 0.0837, 0.7863], ["O", 0.8455, 0.6653, 0.9627], ["O", 0.3455, 0.5244, 0.677], ["O", 0.0076, 0.5456, 0.7631], ["Mg", 0.1663, 0.1685, 0.9466], ["O", 0.0495, 0.203, 0.9143], ["O", 0.9986, 0.667, 0.9143], ["Mg", 0.506, 0.5426, 0.7998], ["Mg", 0.0551, 0.012, 0.688], ["Mg", 0.6867, 0.8175, 0.8908], ["O", 0.6796, 0.4728, 0.9102], ["O", 0.5354, 0.7568, 0.7152], ["Mg", 0.3374, 0.5068, 0.637]]}, "definitions": "The barrier for holes is the channel's valence edge less the insulator's, and that for electrons is the insulator's conduction edge less the channel's. By our own rule, the glass's valence edge passes over one filled level for every 20 anions, which in oxides usually puts it 0.2 to 0.7 eV under the highest, and with nitrogen can put it further. Its conduction edge passes over up to as many empty levels that are spread over fewer than ten atoms.", "run_times": ["r²SCAN and HSE06 on the channel's crystal (4 atoms): 11 s on 16 vCPUs (Intel Xeon).", "melt, quench and vibrations of the glass with PET-MAD, 6 runs (140 atoms): 3,152 to 3,461 s each on 4 vCPUs (AMD EPYC).", "r²SCAN relaxation of the glass in the DFT code, 6 runs (140 atoms): 93 to 361 s each on 16 vCPUs (AMD EPYC).", "levels of the glass in the DFT code, once with HSE06 and twice with dielectric-dependent PBE0, 6 runs (140 atoms): 344 to 725 s each on 16 vCPUs (AMD EPYC, Intel Xeon).", "melt and quench of the insulator on the channel with PET-MAD, 10 runs (322 atoms): 1,513 to 9,881 s each on 16 vCPUs (AMD EPYC).", "r²SCAN relaxation of the stack in the DFT code, 10 runs (412 atoms): 320 to 718 s each on 16 vCPUs (AMD EPYC, Intel Xeon)."]}